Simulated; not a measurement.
{"formula": "Ba3BeZr6Cl18", "space_group": "R-3c", "property": "band gap", "method": {"name": "HSE06, without phonons or spin–orbit coupling, but for the values that name the coupling", "program": "dft", "known_error": "In our tests on 150 semiconductors to which it gave 1 to 4 eV, HSE06 missed the measured gap by 0.3 eV on average, and was up to about 1 eV too narrow in ionic ones."}, "notes": ["Coordinates of k are in the reciprocal axes of the conventional cell."], "values": {"band_gap_eV": 1.69, "gap_type": "indirect, but nearly direct", "valence_top_at": "zone-boundary point k = (0, 0.5, 1)", "conduction_bottom_at": "Γ", "least_direct_gap_eV": 1.71, "least_direct_gap_at": "Γ", "band_gap_with_spin_orbit_eV": 1.69}, "structure": {"cell": {"a": 9.693, "c": 52.185}, "sites": [["Ba", "6a", 0, 0, 0.25], ["Ba", "12c", 0, 0, 0.1113], ["Be", "6b", 0, 0, 0], ["Zr", "36f", 0.0164, 0.2053, 0.4746], ["Cl", "36f", 0.0173, 0.2174, 0.5578], ["Cl", "36f", 0.0256, 0.4456, 0.4473], ["Cl", "36f", 0.0979, 0.528, 0.8323]], "relaxed_in": "r²SCAN+rVV10", "starting_structure": "a calculated one from the Materials Project"}, "ground_state": {"method": "r²SCAN+rVV10", "program": "dft", "energy_above_hull_meV_per_atom": 5, "band_gap_eV": 1.2, "magnetic_order": "none"}, "notes_on_the_results": {"notes": ["Spin–orbit coupling doesn't change the gap in r²SCAN on this structure, and so is taken not to change HSE06's."]}, "run_times": {"this_property": ["HSE06 single point with band energies (56 atoms, 4 k-points, bands at 2 k-points): 30 s on 32 vCPUs (AMD EPYC).", "r²SCAN single point, 2 runs (56 atoms): 13 s (16 k-points) and 16 s (32 k-points) on 16 vCPUs (AMD EPYC).", "r²SCAN single point with band energies, 2 runs (56 atoms, 16 k-points): 34 s (bands at 22 k-points) and 39 s (bands at 26 k-points) on 16 vCPUs (AMD EPYC).", "r²SCAN+SOC single point with band energies (56 atoms, 16 k-points, with a search for the band edges over many further k-points): 65 s on 16 vCPUs (AMD EPYC).", "Together these used 61 vCPU-minutes.", "Of these, the runs added for a study of the band edges with spin–orbit coupling (methods run: r²SCAN, r²SCAN+SOC) used 45 vCPU-minutes.", "A calculation may also rest on runs that weren't added for it."]}}